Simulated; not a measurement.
{"material": "amorphous SiO₂/largely crystalline HfO₂ with an oxide layer of 75% Be and 25% Ca", "family": "dipole layers between amorphous silica and largely crystalline hafnia", "design": {"dopant": "Be", "codopant": "Ca", "share": 25}, "added_cations_1e14_per_cm2": {"Be": 5.44, "Ca": 1.81}, "method": "Learned potentials made this structure. NEP89 quenched the two films, and PET-MAD relaxed them, and then, with every mass set to 25 u, melted the middle of the stack at 5000 K, held it at 3200 K for 4.5 ps, cooled it to 1400 K in 9 ps and then to 100 K, and relaxed it. r²SCAN at 500 eV (PAW, Γ point, dipole correction) then relaxed it for up to 12 steps, towards 0.12 eV/Å. Atoms tagged 0 stayed where the potentials put them, and those tagged 2 moved as one body. The undoped stacks' and crystalline oxides' values were calculated beforehand in the DFT code, with the same PAW files. A threshold shift is the vacuum step of a blank, which is the same stack with a layer of HfO₂, less this stack's.", "check_against_measurements": "This method missed its check: for six elements, differences between mean shifts were 0.32 V off, where 0.25 was allowed and predicting no change gives 0.44. That supports a large change's direction, and not its size. The other quantities are unchecked. No measured shift was compared for Be. No measured shift was compared for Ca.", "limits": "There is no silicon channel, gate metal or fixed charge, and the layer was put at the interface by hand. The potentials have no explicit long-range electrostatics. PET-MAD's energies favour large dipoles more than r²SCAN's do, so it probably exaggerates differences between layers. The slab's free faces can set its gap. The melt's height is fixed by an assumed volume for each oxide, which the added thickness mostly repeats.", "note": "This is one small glass. Its step scatters from glass to glass by 0.6 to 1.2 V, depending on the layer, so only the mean of many is a prediction. A state's shares are as the DFT code divides it among the atoms, and another division would give other shares.", "zero_of_the_shifts": "The blank only adds HfO₂ to HfO₂, which should shift nothing, yet its vacuum step lies 0.26 ± 0.05 V from that of the stack with no layer, for an unknown cause. So the zero of these shifts is unsure by about that much, and those from the blank were mostly more negative than the measured ones. This layer's mean shift is negative from the blank and positive from the stack with no layer, so the calculation doesn't show which way it moves a threshold.", "threshold_shift_of_all_cells_V": {"mean": -0.222, "standard_error": 0.069, "cells": 128, "mean_from_the_stack_with_no_layer": 0.042}, "r2SCAN": {"vacuum_step_hafnia_less_silica_eV": -1.385, "slab_gap_eV": 4.486, "highest_filled_state_shares": {"O": 0.95, "Si": 0.0, "Hf": 0.05, "Be": 0.0, "Ca": 0.0}, "lowest_empty_state_shares": {"O": 0.4, "Si": 0.0, "Hf": 0.6, "Be": 0.0, "Ca": 0.0}, "threshold_shift_V": -0.108, "largest_force_left_eV_per_angstrom": 0.063, "dopants": {"Be": {"effective_coordination_number": 3.55, "oxygen_bond_angstrom": 1.617, "share_of_its_oxygens_on_Si": 0.44, "share_of_its_oxygens_on_Hf": 0.67}, "Ca": {"effective_coordination_number": 4.8, "oxygen_bond_angstrom": 2.357, "share_of_its_oxygens_on_Si": 0.5, "share_of_its_oxygens_on_Hf": 0.6}}, "Si_O_Si_bridges": 42, "oxygens_on_one_Si": 13, "O_O_bonds": 0}, "HSE06_on_that_structure": {"vacuum_step_hafnia_less_silica_eV": -1.481, "slab_gap_eV": 5.517}, "structure_from_the_learned_potentials": {"cell_angstrom": [10.5, 10.5, 28.0], "elements": "O Si Si O O Si Si O O Si O O Si O O O O O Si O O O O O O O O O Si O O Si O O O Si Si O O O Si O O O Si O O Si O O Si Si Si O Si O O O O Si O O Si Si Si O Si Si O O O O Hf Hf O Hf Hf O O O Hf Hf O O O O O O O O O O Hf O O O Hf Hf Hf O O O O O O Hf O Hf O O O O O O O O O Hf Hf Hf O O O Hf O O O Hf O O Hf Hf Hf O O Hf O O Hf O O Hf O Hf Be O Be Be O O O Ca O Ca O Be Be Be O O", "tags": "1000101111101001001100001010101011101111000010000101110001101010001001101211121122121222121222211212211122211212112222212111111212112122221111221111111111111111", "positions_angstrom": [[10.206, 0.2, 9.912], [2.773, 7.508, 6.161], [5.548, 6.995, 6.965], [3.584, 1.217, 7.906], [2.858, 3.174, 9.774], [3.217, 6.475, 8.671], [10.23, 5.229, 10.752], [5.56, 9.74, 13.905], [2.862, 0.54, 10.176], [5.952, 6.441, 13.819], [7.682, 2.611, 9.292], [2.497, 7.604, 7.76], [4.311, 8.91, 13.33], [8.548, 8.969, 6.003], [0.393, 4.509, 6.739], [10.397, 8.111, 13.406], [6.854, 7.806, 7.477], [10.115, 5.268, 9.102], [3.601, 1.781, 9.445], [7.01, 6.041, 12.633], [9.142, 8.653, 8.573], [6.147, 5.694, 6.203], [2.276, 0.732, 5.773], [8.913, 0.657, 7.54], [1.335, 9.51, 12.069], [10.33, 0.14, 5.395], [3.939, 9.622, 11.929], [8.212, 4.478, 7.447], [2.59, 0.014, 11.684], [4.796, 1.503, 5.623], [8.891, 4.548, 11.452], [2.027, 4.667, 6.693], [3.104, 5.977, 10.281], [9.173, 9.077, 11.628], [5.152, 2.118, 9.949], [0.05, 9.358, 8.993], [6.186, 3.296, 9.456], [4.773, 7.37, 13.18], [6.618, 7.242, 15.093], [4.413, 2.433, 14.014], [6.69, 4.342, 6.904], [7.545, 0.778, 5.279], [4.416, 7.71, 6.008], [2.776, 3.269, 6.283], [8.94, 0.1, 10.932], [5.593, 3.934, 8.046], [2.401, 5.958, 5.725], [9.656, 5.201, 7.555], [9.346, 6.672, 6.944], [8.818, 1.13, 12.134], [8.824, 0.057, 6.008], [2.708, 4.426, 10.844], [0.245, 8.262, 11.622], [0.78, 8.372, 10.01], [1.202, 10.078, 6.101], [2.55, 5.073, 8.181], [4.798, 6.534, 8.325], [10.405, 6.665, 11.45], [3.575, 3.952, 12.166], [6.364, 1.635, 6.036], [6.429, 4.544, 10.453], [6.475, 1.238, 7.619], [7.296, 4.627, 11.845], [3.366, 1.736, 6.39], [7.773, 1.135, 8.602], [0.888, 9.844, 7.691], [2.026, 3.344, 15.577], [8.456, 7.984, 7.269], [6.737, 3.186, 5.791], [1.079, 4.396, 11.138], [7.659, 0.14, 9.902], [1.851, 8.677, 5.507], [4.631, 9.291, 18.391], [4.653, 2.226, 22.295], [1.019, 4.124, 16.612], [6.585, 9.423, 15.63], [0.863, 3.683, 18.565], [2.902, 1.077, 22.719], [1.136, 9.315, 16.874], [1.123, 6.548, 18.251], [2.9, 10.143, 21.191], [6.406, 10.142, 21.19], [1.863, 6.9, 15.543], [4.653, 3.479, 20.713], [0.086, 10.363, 14.95], [6.405, 8.769, 22.66], [9.903, 8.768, 22.671], [8.164, 8.731, 20.708], [6.55, 1.112, 15.47], [2.901, 6.33, 22.72], [7.863, 4.754, 16.177], [4.653, 0.754, 20.904], [9.9, 4.888, 21.196], [8.152, 6.007, 20.9], [6.404, 1.077, 22.718], [2.86, 9.948, 19.109], [8.076, 8.891, 18.548], [4.652, 7.476, 22.292], [1.279, 8.641, 14.855], [1.145, 8.73, 20.708], [8.155, 3.481, 20.711], [9.996, 9.709, 18.888], [6.623, 4.676, 18.957], [8.452, 9.895, 16.73], [1.152, 0.758, 20.902], [2.9, 4.89, 21.198], [4.652, 6.004, 20.905], [1.459, 8.438, 18.646], [5.595, 3.328, 16.441], [6.404, 3.518, 22.666], [6.423, 9.986, 19.132], [8.155, 0.757, 20.9], [2.435, 1.83, 16.027], [8.006, 2.493, 18.112], [1.152, 3.479, 20.716], [2.899, 8.77, 22.66], [6.403, 6.329, 22.718], [8.155, 2.224, 22.293], [6.403, 4.89, 21.195], [4.484, 1.578, 16.043], [4.654, 8.729, 20.708], [3.055, 9.139, 14.307], [3.381, 7.725, 17.998], [6.937, 6.12, 17.212], [4.888, 5.604, 17.134], [8.393, 7.017, 18.209], [4.404, 1.9, 18.064], [8.154, 7.476, 22.291], [1.667, 3.304, 14.023], [9.898, 3.516, 22.669], [10.348, 0.397, 17.073], [2.657, 6.016, 17.075], [1.149, 7.477, 22.292], [2.895, 4.498, 18.864], [9.9, 6.325, 22.72], [9.903, 10.138, 21.193], [9.903, 1.073, 22.721], [1.15, 6.005, 20.904], [4.788, 3.745, 18.465], [4.758, 10.093, 16.545], [3.302, 4.315, 15.898], [7.656, 2.773, 16.285], [2.903, 3.519, 22.671], [1.152, 2.223, 22.298], [9.056, 8.887, 13.238], [6.603, 3.449, 12.748], [5.033, 3.745, 13.3], [9.033, 0.123, 15.015], [0.492, 1.829, 18.205], [6.315, 8.226, 17.385], [9.664, 4.447, 19.101], [0.219, 1.712, 13.385], [5.258, 5.046, 14.317], [6.543, 1.184, 13.072], [8.142, 9.688, 14.154], [4.834, 4.606, 15.774], [8.203, 3.669, 19.111], [2.984, 2.698, 13.164], [9.215, 1.655, 15.549], [2.347, 1.326, 12.583]]}, "structure_after_r2SCAN": {"cell_angstrom": [10.5, 10.5, 28.0], "elements": "O Si Si O O Si Si O O Si O O Si O O O O O Si O O O O O O O O O Si O O Si O O O Si Si O O O Si O O O Si O O Si O O Si Si Si O Si O O O O Si O O Si Si Si O Si Si O O O O Hf Hf O Hf Hf O O O Hf Hf O O O O O O O O O O Hf O O O Hf Hf Hf O O O O O O Hf O Hf O O O O O O O O O Hf Hf Hf O O O Hf O O O Hf O O Hf Hf Hf O O Hf O O Hf O O Hf O Hf Be O Be Be O O O Ca O Ca O Be Be Be O O", "tags": "1000101111101001001100001010101011101111000010000101110001101010001001101211121122121222121222211212211122211212112222212111111212112122221111221111111111111111", "positions_angstrom": [[10.238, 0.227, 9.875], [2.773, 7.508, 6.161], [5.548, 6.995, 6.965], [3.584, 1.217, 7.906], [2.878, 3.196, 9.742], [3.217, 6.475, 8.671], [10.28, 5.236, 10.734], [5.77, 9.851, 13.745], [2.81, 0.573, 10.137], [6.074, 6.574, 13.666], [7.688, 2.609, 9.29], [2.497, 7.604, 7.76], [4.493, 9.053, 13.205], [8.548, 8.969, 6.003], [0.393, 4.509, 6.739], [10.448, 8.135, 13.367], [6.854, 7.806, 7.477], [10.115, 5.268, 9.102], [3.606, 1.795, 9.433], [7.131, 6.14, 12.493], [9.142, 8.653, 8.573], [6.147, 5.694, 6.203], [2.276, 0.732, 5.773], [8.913, 0.657, 7.54], [1.504, 9.43, 12.108], [10.33, 0.14, 5.395], [4.084, 9.781, 11.823], [8.212, 4.478, 7.447], [2.655, 0.053, 11.658], [4.796, 1.503, 5.623], [8.957, 4.533, 11.425], [2.027, 4.667, 6.693], [3.096, 6.011, 10.273], [9.25, 9.126, 11.599], [5.16, 2.133, 9.957], [0.05, 9.358, 8.993], [6.197, 3.306, 9.446], [4.92, 7.511, 13.0], [6.754, 7.375, 14.927], [4.499, 2.53, 13.899], [6.69, 4.342, 6.904], [7.545, 0.778, 5.279], [4.416, 7.71, 6.008], [2.776, 3.269, 6.283], [8.986, 0.134, 10.901], [5.593, 3.934, 8.046], [2.401, 5.958, 5.725], [9.656, 5.201, 7.555], [9.346, 6.672, 6.944], [8.883, 1.215, 12.053], [8.824, 0.057, 6.008], [2.741, 4.45, 10.806], [0.306, 8.263, 11.618], [0.822, 8.408, 10.011], [1.202, 10.078, 6.101], [2.55, 5.073, 8.181], [4.798, 6.534, 8.325], [10.456, 6.671, 11.42], [3.667, 3.998, 12.081], [6.364, 1.635, 6.036], [6.483, 4.596, 10.381], [6.475, 1.238, 7.619], [7.362, 4.696, 11.761], [3.366, 1.736, 6.39], [7.773, 1.135, 8.602], [0.888, 9.844, 7.691], [2.176, 3.522, 15.448], [8.456, 7.984, 7.269], [6.737, 3.186, 5.791], [1.118, 4.388, 11.129], [7.677, 0.143, 9.904], [1.851, 8.677, 5.507], [4.853, 9.449, 18.238], [4.892, 2.467, 22.08], [1.178, 4.354, 16.44], [6.756, 9.63, 15.495], [1.068, 3.872, 18.381], [3.141, 1.318, 22.504], [1.347, 9.523, 16.633], [1.31, 6.805, 18.027], [3.139, 10.384, 20.977], [6.644, 10.383, 20.975], [2.059, 7.097, 15.316], [4.892, 3.72, 20.498], [0.239, 10.547, 14.709], [6.644, 9.01, 22.445], [10.142, 9.009, 22.456], [8.403, 8.972, 20.493], [6.691, 1.286, 15.304], [3.139, 6.571, 22.505], [8.032, 4.934, 15.926], [4.892, 0.995, 20.689], [10.139, 5.129, 20.981], [8.391, 6.248, 20.685], [6.643, 1.318, 22.503], [3.091, 10.172, 18.897], [8.313, 9.101, 18.343], [4.891, 7.717, 22.077], [1.46, 8.836, 14.633], [1.383, 8.971, 20.493], [8.394, 3.722, 20.496], [10.24, 9.924, 18.67], [6.852, 4.931, 18.75], [8.656, 10.132, 16.553], [1.391, 0.999, 20.688], [3.138, 5.131, 20.983], [4.89, 6.245, 20.69], [1.67, 8.678, 18.424], [5.772, 3.504, 16.257], [6.643, 3.759, 22.451], [6.659, 10.204, 18.923], [8.394, 0.998, 20.685], [2.544, 2.002, 15.92], [8.174, 2.741, 17.913], [1.39, 3.72, 20.501], [3.137, 9.011, 22.445], [6.641, 6.57, 22.504], [8.394, 2.465, 22.078], [6.641, 5.132, 20.98], [4.615, 1.761, 15.932], [4.892, 8.97, 20.493], [3.291, 9.318, 14.229], [3.588, 7.921, 17.797], [7.154, 6.33, 16.964], [5.093, 5.796, 16.925], [8.623, 7.244, 17.931], [4.528, 2.166, 17.917], [8.393, 7.717, 22.076], [1.806, 3.455, 13.901], [10.137, 3.757, 22.455], [10.57, 0.61, 16.839], [2.834, 6.239, 16.87], [1.388, 7.718, 22.078], [3.095, 4.746, 18.673], [10.138, 6.566, 22.505], [10.142, 10.379, 20.978], [10.141, 1.314, 22.506], [1.389, 6.246, 20.689], [4.991, 3.997, 18.275], [4.936, 10.302, 16.417], [3.474, 4.458, 15.778], [7.816, 2.967, 16.086], [3.141, 3.76, 22.456], [1.39, 2.464, 22.083], [9.141, 8.941, 13.196], [6.665, 3.543, 12.672], [5.08, 3.858, 13.173], [9.2, 0.302, 14.836], [0.632, 2.043, 18.02], [6.514, 8.421, 17.215], [9.887, 4.676, 18.888], [0.25, 1.998, 13.228], [5.343, 5.196, 14.146], [6.628, 1.303, 12.922], [8.287, 9.832, 14.052], [4.999, 4.773, 15.622], [8.416, 3.923, 18.895], [3.075, 2.744, 13.085], [9.38, 1.858, 15.323], [2.383, 1.369, 12.544]]}, "run_times": ["melt and quench of 2 cells with the learned potential PET-MAD, 64 runs (160 atoms): 3,147 to 11,234 s each on 4 vCPUs (AMD EPYC, Intel Xeon).", "r²SCAN relaxation, 128 runs (160 atoms): 100 to 1,109 s each on 16 vCPUs (AMD EPYC, Intel Xeon).", "HSE06 single point, 4 runs (160 atoms): 388 to 697 s each on 16 vCPUs (AMD EPYC, Intel Xeon)."]}